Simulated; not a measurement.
{"formula": "LiGaSe2", "space_group": "Pna2_1", "property": "relaxed structure and ground state", "method": {"name": "SCAN", "program": "VASP 6.6.1", "in_general": "The crystal is relaxed with density functional theory in VASP, a plane-wave PAW code, using SCAN, a meta-GGA functional, with spin. DFT starts from a learned potential's guess (PET-MAD or PET-OMat) where that lies near the starting structure, and from the starting structure too where the guess goes far. A few collinear magnetic orders are tried wherever a moment survives, and the relaxation keeps the starting symmetry unless such an order lowers it. All this is at 0 K, for perfectly ordered crystals, without zero-point energy, spin–orbit coupling, a Hubbard U or long-range dispersion forces. VASP gives the energies, forces and stresses, and our own optimiser moves the atoms and the cell, with the stress corrected for the finite cutoff."}, "values": {"volume_Å3_per_atom": 23.3, "density_g_per_cm3": 4.18, "formation_energy_eV_per_atom": -1.005, "band_gap_eV": 2.62, "least_direct_gap_eV": 2.62, "magnetic_order": "none"}, "structure": {"cell": {"a": 6.867, "b": 8.242, "c": 6.586}, "sites": [["Li", "4a", 0.088, 0.1216, 0], ["Ga", "4a", 0.0742, 0.6257, 0.003], ["Se", "4a", 0.0665, 0.6192, 0.3701], ["Se", "4a", 0.0924, 0.134, 0.3856]], "relaxed_in": "SCAN", "starting_structure": "a measured one from the Crystallography Open Database", "before_relaxation": {"space_group": "Pna2_1", "cell": {"a": 6.832, "b": 8.237, "c": 6.535}, "sites": [["Li", "4a", 0.09, 0.122, 0], ["Ga", "4a", 0.073, 0.6259, 0.0049], ["Se", "4a", 0.0661, 0.6186, 0.3727], ["Se", "4a", 0.0936, 0.1348, 0.3884]]}}, "measured": ["Measured at an unlisted temperature: a = 6.832 Å, b = 8.237 Å and c = 6.535 Å (Isaenko et al., Crystal Research and Technology 38, 379, 2003; COD 1531591). The relaxed volume is 1.4% larger. In the measured cell, the relaxed fractional coordinates put every atom within 0.02 Å of its measured place."], "notes_on_the_results": {"notes": ["Relaxed LiGaSe₂: space group Pna2_1, 16 atoms in the primitive cell, 23.30 Å³ per atom, 4.18 g/cm³", "Neighbours: Li has 4 Se at 2.52 to 2.56 Å [LiSe₄ tetrahedron, angles 107 to 113°]. Ga has 4 Se (1 at 2.40, 1 at 2.41 and 2 at 2.42 Å) [GaSe₄ tetrahedron]. Se1 has 2 Ga at 2.40 and 2.42 Å and 2 Li at 2.52 and 2.53 Å. Se2 has 2 Ga at 2.41 and 2.42 Å and 2 Li at 2.54 and 2.56 Å. The shortest Li–Ga distance is 3.91 Å and Ga–Ga 4.00 Å.", "Formation energy: −1.005 eV per atom, from bcc Li (space group Im-3m), α-Ga (space group Cmce) and trigonal Se (space group P3_121).", "Magnetism: no moments survive from a start with parallel spins.", "Band gap (SCAN): 2.62 eV, direct, at Γ."]}, "run_times": {"this_calculation": ["VASP, SCAN single point (16 atoms, 3×3×3 k-mesh, spin-polarised, light settings): 17 min on 4 vCPUs (AMD EPYC).", "VASP, SCAN single point (16 atoms, 72 k-points): 14 min on 16 vCPUs (AMD EPYC).", "The learned potential PET-OMat, finite-difference Hessian to precondition DFT's relaxation (16 atoms): 8 s on 4 vCPUs (AMD EPYC).", "VASP, SCAN relaxation (16 atoms, 3×3×3 k-mesh, 8 steps): 22 min on 16 vCPUs (AMD EPYC).", "VASP, SCAN single point with band energies (16 atoms, 36 k-points, bands at 70 k-points): 17 min on 16 vCPUs (AMD EPYC).", "Together these used 15 vCPU-hours."]}}